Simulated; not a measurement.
{"formula": "ScMnGa4", "space_group": "Pmma", "property": "electric field gradients and quadrupole couplings", "method": {"name": "r²SCAN", "program": "dft", "known_error": "In our tests on 74 crystals, none a known magnet or with a U, 83 quadrupole couplings lay typically 10% from the measured ones, but small ones can be far off, and in four salts with nearly degenerate d orbitals Fe's Mössbauer splittings were mostly 1.6 to 3 times too large."}, "notes": ["The gradients are for atoms at rest. Vzz is the tensor's principal value of largest size. A coupling is the size of eQVzz/h, for the isotope's tabulated quadrupole moment Q (Stone, IAEA, INDC(NDS)-0833, 2021). A site's number counts its element's sites in the structure's order.", "The gradients are those of the magnetic state, whose order, uneven filling of the orbitals or slight distortion can give a site a gradient or an asymmetry that the structure's symmetry forbids. Where it makes a site's atoms differ, the largest is given. An NQR line leaves out the hyperfine field of that order, which would split it.", "The remaining notes are on the crystal's structure and ground state.", "r²SCAN can give a metal moments that are too large, or that the real one lacks, and can choose the wrong order."], "caution": "Some of these results are doubtful; see the notes after them.", "values": {"sites": {"Sc": {"Vzz_1e21_V_per_m2": 0.15, "asymmetry": 0.03, "isotope": "45Sc", "quadrupole_coupling_size_MHz": 0.8, "highest_NQR_line_MHz": 0.171}, "Mn": {"Vzz_1e21_V_per_m2": 2.08, "asymmetry": 0.75, "isotope": "55Mn", "quadrupole_coupling_size_MHz": 16.6, "highest_NQR_line_MHz": 4.58}, "Ga1": {"Vzz_1e21_V_per_m2": 7.58, "asymmetry": 0.11, "Vzz_axis": "at 49° to its shortest bond (to Ga)", "isotope": "69Ga", "quadrupole_coupling_size_MHz": 31.3, "highest_NQR_line_MHz": 15.7}, "Ga2": {"Vzz_1e21_V_per_m2": 7.23, "asymmetry": 0.06, "Vzz_axis": "along b", "isotope": "69Ga", "quadrupole_coupling_size_MHz": 29.9, "highest_NQR_line_MHz": 15.0}, "Ga3": {"Vzz_1e21_V_per_m2": 5.6, "asymmetry": 0.41, "Vzz_axis": "at 47° to its shortest bond (to Ga)", "isotope": "69Ga", "quadrupole_coupling_size_MHz": 23.2, "highest_NQR_line_MHz": 11.9}}}, "structure": {"cell": {"a": 5.637, "b": 3.977, "c": 8.656}, "sites": [["Sc", "2e", 0.25, 0, 0.1635], ["Mn", "2e", 0.25, 0, 0.5311], ["Ga", "2b", 0, 0.5, 0], ["Ga", "2e", 0.25, 0, 0.8306], ["Ga", "4j", 0.0112, 0.5, 0.3473]], "relaxed_in": "r²SCAN", "starting_structure": "a guess, made by putting other elements into a known structure and scaling its cell"}, "ground_state": {"method": "r²SCAN", "program": "dft", "energy_above_hull_meV_per_atom": 31, "magnetic_order": "antiferromagnetic"}, "notes_on_the_results": {"notes": ["By Löwdin's projections, Ga1's p orbital along the axis of Vzz holds 0.60 electrons, and the two across it 0.78 each on average; Ga2's p orbital along the axis of Vzz holds 0.60 electrons, and the two across it 0.78 each on average; Ga3's p orbital along the axis of Vzz holds 0.68 electrons, and the two across it 0.85 each on average. These counts move charge from anions to cations, so they compare only between sites with like neighbours, and to about 0.03 electron. In our tests an imbalance of under 0.2 electron followed the gradient poorly.", "At Sc and Mn, a coarser mesh of k-points may change the gradient by up to a quarter, or by 0.04 × 10²¹ V/m² where it is small.", "The remaining notes are on the crystal's structure and ground state.", "The crystal's relaxation began in space group Cmcm with 12 atoms in the primitive cell, and didn't keep that symmetry."]}, "run_times": {"this_property": ["r²SCAN single point with electric field gradients (24 atoms, 480 k-points, spin-polarised): 5.7 min on 16 vCPUs (Intel Xeon).", "r²SCAN single point with electric field gradients (24 atoms, 240 k-points, spin-polarised): 4.4 min on 4 vCPUs (Intel Xeon).", "r²SCAN single point (24 atoms, 240 k-points, spin-polarised): 5.6 min on 4 vCPUs (Intel Xeon).", "Together these used 2.2 vCPU-hours."]}}